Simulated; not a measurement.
{"formula": "NdBr2Cl", "space_group": "Cmcm", "property": "band gap", "method": {"name": "HSE06, without phonons or spin–orbit coupling", "program": "our DFT code"}, "notes": ["Real 4f levels can lie within the gap, and absorb light below it.", "Coordinates of k are in the reciprocal axes of the conventional cell.", "The remaining notes are on the crystal's structure and ground state.", "Nd is calculated as trivalent, with its 4f electrons held in the core, so their moment and levels are left out. Its PAW file is pslibrary's, regenerated with an added f projector that was set by agreement with VASP."], "values": {"band_gap_eV": 4.13, "gap_type": "indirect", "valence_top_at": "Γ", "conduction_bottom_at": "zone-boundary point k = (0, 1, 0)", "least_direct_gap_eV": 4.3, "least_direct_gap_at": "zone-boundary point k = (0, 1, 0)"}, "structure": {"cell": {"a": 4.051, "b": 12.459, "c": 9.098}, "sites": [["Nd", "4c", 0, 0.2412, 0.25], ["Br", "8f", 0, 0.1406, 0.5639], ["Cl", "4c", 0, 0.5908, 0.25]], "relaxed_in": "r²SCAN+rVV10", "starting_structure": "a calculated one from the Open Quantum Materials Database"}, "ground_state": {"method": "r²SCAN+rVV10", "program": "our DFT code", "energy_above_hull_meV_per_atom": 14, "band_gap_eV": 3.41, "magnetic_order_without_4f_moments": "none"}, "notes_on_the_results": {"notes": ["The remaining notes are on the crystal's structure and ground state.", "Another structure of this formula, one from the Materials Project in space group Pm, lies 9 meV per atom below the crystal."], "on_the_method": {"known_error": "In our tests on ten ionic halides to which it gave 4 to 6 eV, HSE06 was 1.1 to 2.6 eV narrower than the measured band gap."}}, "run_times": {"this_property": ["Our DFT code, HSE06 single point with band energies (8 atoms, 24 k-points, bands at 2 k-points): 74 s on 16 vCPUs (Intel Xeon)."]}}